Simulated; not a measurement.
{"material": "amorphous SiO₂/largely crystalline HfO₂ with an oxide layer of 50% Be and 50% Ti", "family": "dipole layers between amorphous silica and largely crystalline hafnia", "design": {"dopant": "Ti", "codopant": "Be", "share": 50}, "added_cations_1e14_per_cm2": {"Be": 3.63, "Ti": 3.63}, "method": "Learned potentials made this structure. NEP89 quenched the two films, and PET-MAD relaxed them, and then, with every mass set to 25 u, melted the middle of the stack at 5000 K, held it at 3200 K for 4.5 ps, cooled it to 1400 K in 9 ps and then to 100 K, and relaxed it. r²SCAN at 500 eV (PAW, Γ point, dipole correction) then relaxed it for up to 12 steps, towards 0.12 eV/Å. Atoms tagged 0 stayed where the potentials put them, and those tagged 2 moved as one body. The undoped stacks' and crystalline oxides' values were calculated beforehand in the DFT code, with the same PAW files. A threshold shift is the vacuum step of a blank, which is the same stack with a layer of HfO₂, less this stack's.", "check_against_measurements": "This method missed its check: for six elements, differences between mean shifts were 0.32 V off, where 0.25 was allowed and predicting no change gives 0.44. That supports a large change's direction, and not its size. The other quantities are unchecked. No measured shift was compared for Be. Measured with Ti alone, in other stacks: about +0.25 V for 1 nm of its oxide (Maeng et al., Applied Physics Letters 96, 082905, 2010).", "limits": "There is no silicon channel, gate metal or fixed charge, and the layer was put at the interface by hand. The potentials have no explicit long-range electrostatics. PET-MAD's energies favour large dipoles more than r²SCAN's do, so it probably exaggerates differences between layers. The slab's free faces can set its gap. The melt's height is fixed by an assumed volume for each oxide, which the added thickness mostly repeats.", "note": "This is one small glass. Its step scatters from glass to glass by 0.6 to 1.2 V, depending on the layer, so only the mean of many is a prediction. A state's shares are as the DFT code divides it among the atoms, and another division would give other shares.", "zero_of_the_shifts": "The blank only adds HfO₂ to HfO₂, which should shift nothing, yet its vacuum step lies 0.26 ± 0.05 V from that of the stack with no layer, for an unknown cause. So the zero of these shifts is unsure by about that much, and those from the blank were mostly more negative than the measured ones.", "threshold_shift_of_all_cells_V": {"mean": 0.081, "standard_error": 0.068, "cells": 128, "mean_from_the_stack_with_no_layer": 0.345}, "r2SCAN": {"vacuum_step_hafnia_less_silica_eV": -1.758, "slab_gap_eV": 3.484, "highest_filled_state_shares": {"O": 0.94, "Si": 0.0, "Hf": 0.03, "Ti": 0.02, "Be": 0.0}, "lowest_empty_state_shares": {"O": 0.22, "Si": 0.0, "Hf": 0.07, "Ti": 0.7, "Be": 0.0}, "threshold_shift_V": -0.083, "largest_force_left_eV_per_angstrom": 0.076, "dopants": {"Be": {"effective_coordination_number": 3.4, "oxygen_bond_angstrom": 1.61, "share_of_its_oxygens_on_Si": 0.5, "share_of_its_oxygens_on_Hf": 0.67}, "Ti": {"effective_coordination_number": 4.38, "oxygen_bond_angstrom": 1.871, "share_of_its_oxygens_on_Si": 0.26, "share_of_its_oxygens_on_Hf": 0.74}}, "Si_O_Si_bridges": 41, "oxygens_on_one_Si": 14, "O_O_bonds": 0}, "structure_from_the_learned_potentials": {"cell_angstrom": [10.5, 10.5, 29.0], "elements": "O Si O Si O O Si Si O Si O Si O O O O Si O O O O Si Si O O O Si O O O O O Si O O O O Si O O O O Si O O Si Si Si O O O Si O O Si O O O O O O Si Si O O O O O Si Si Si Si O Hf O O Hf O O O Hf Hf O O O Hf O Hf O Hf O O Hf O O O O Hf O O O O O Hf Hf O O Hf Hf O O Hf Hf O Hf O O Hf O O O O O O O O Hf O Hf O Hf O O O O O O Hf O O O Hf Hf Hf Ti Be O Ti O O Be O Ti O O Be Ti O O Be O O O O", "tags": "00111000011111000101011110011001010101110110101111110011011000000000001111222222211212111121222212111111212122222222212111122221112212121111211111111111111111111111", "positions_angstrom": [[10.264, 2.8, 5.768], [2.263, 7.018, 7.312], [3.425, 4.48, 13.117], [9.936, 0.52, 12.962], [2.42, 5.906, 11.108], [3.798, 2.827, 8.557], [10.419, 5.594, 7.808], [8.931, 3.667, 6.276], [3.517, 6.931, 6.309], [3.259, 7.449, 15.881], [4.25, 1.183, 10.38], [3.826, 2.737, 10.165], [7.575, 3.568, 11.355], [4.059, 7.9, 11.078], [2.628, 7.058, 8.893], [5.298, 7.05, 8.133], [6.586, 6.3, 8.725], [9.457, 9.566, 13.521], [7.691, 7.498, 8.79], [9.365, 3.902, 14.376], [1.378, 5.684, 7.129], [0.333, 4.549, 14.082], [5.024, 8.735, 12.065], [9.369, 2.241, 10.188], [0.38, 0.195, 11.604], [4.754, 1.205, 6.616], [3.985, 2.627, 6.953], [6.923, 1.387, 10.234], [5.746, 10.485, 17.746], [5.816, 10.239, 8.586], [1.142, 0.468, 6.398], [4.027, 8.945, 15.886], [9.658, 3.0, 8.838], [5.786, 9.834, 11.198], [2.437, 2.69, 6.404], [4.186, 9.385, 13.294], [10.167, 6.987, 8.584], [6.257, 4.485, 11.276], [4.997, 3.648, 10.808], [6.316, 7.937, 12.613], [7.506, 3.908, 5.49], [1.506, 8.432, 10.87], [5.66, 0.421, 10.057], [3.308, 9.922, 7.708], [8.571, 1.279, 12.423], [5.055, 7.336, 6.546], [0.515, 9.615, 10.344], [9.063, 7.549, 9.664], [6.396, 5.733, 10.224], [10.456, 1.446, 14.256], [9.506, 9.044, 10.086], [2.324, 4.549, 11.952], [1.452, 8.335, 6.804], [1.031, 9.946, 8.804], [2.651, 7.352, 10.481], [2.49, 3.265, 10.915], [5.306, 8.948, 6.322], [2.04, 7.424, 14.895], [6.383, 5.255, 12.689], [5.923, 6.235, 5.68], [10.247, 4.506, 8.99], [1.723, 9.815, 7.383], [6.281, 4.722, 6.251], [6.855, 5.044, 7.741], [4.933, 3.802, 6.323], [8.547, 2.899, 7.659], [9.44, 5.187, 6.586], [0.447, 2.175, 8.253], [0.943, 2.064, 6.683], [4.836, 10.209, 7.28], [4.062, 10.145, 14.711], [8.078, 2.065, 11.116], [3.7, 3.324, 15.808], [8.641, 8.653, 15.035], [0.623, 6.248, 23.446], [0.618, 8.69, 23.508], [9.372, 2.302, 23.085], [2.368, 6.297, 21.488], [4.118, 6.247, 23.445], [2.37, 1.05, 21.504], [2.369, 7.543, 23.077], [4.068, 3.678, 17.877], [10.485, 5.852, 15.021], [9.369, 9.022, 21.695], [7.833, 10.278, 15.803], [5.872, 2.302, 23.086], [4.164, 10.378, 19.821], [5.971, 1.248, 19.332], [10.291, 8.207, 16.186], [2.407, 6.311, 19.307], [5.866, 6.301, 21.487], [0.686, 10.295, 19.859], [0.622, 4.884, 21.97], [2.37, 3.768, 21.688], [7.62, 8.69, 23.51], [0.62, 3.446, 23.504], [7.578, 10.479, 19.919], [9.369, 7.546, 23.078], [7.862, 2.326, 18.975], [0.463, 7.47, 19.045], [7.772, 7.381, 19.104], [5.811, 5.025, 17.754], [4.138, 2.362, 19.44], [9.276, 6.192, 19.411], [4.12, 10.136, 21.986], [6.798, 7.871, 15.373], [9.372, 6.298, 21.491], [1.892, 2.114, 15.703], [7.621, 10.138, 21.988], [5.871, 3.772, 21.691], [7.621, 1.004, 23.463], [2.37, 2.299, 23.086], [0.62, 10.136, 21.986], [9.374, 3.768, 21.686], [7.623, 4.884, 21.967], [0.623, 1.002, 23.462], [4.118, 8.688, 23.506], [9.302, 0.968, 19.396], [4.121, 1.002, 23.461], [2.714, 0.5, 14.894], [4.081, 5.085, 19.696], [9.455, 4.646, 18.01], [0.7, 5.067, 19.857], [5.871, 9.026, 21.698], [7.623, 3.447, 23.5], [5.87, 1.054, 21.504], [5.869, 7.544, 23.077], [8.797, 6.742, 11.046], [0.612, 9.115, 17.947], [2.4, 10.107, 17.932], [4.12, 4.884, 21.969], [2.369, 9.022, 21.695], [7.53, 4.999, 19.838], [9.371, 1.048, 21.505], [2.22, 4.808, 17.871], [7.618, 6.249, 23.441], [4.08, 7.647, 19.65], [2.385, 1.114, 19.38], [2.369, 2.283, 17.672], [7.658, 5.339, 16.03], [4.119, 3.445, 23.502], [7.538, 3.803, 17.51], [4.238, 9.05, 18.197], [5.951, 6.431, 19.366], [6.113, 6.528, 16.208], [8.806, 5.432, 14.922], [9.686, 10.405, 17.789], [7.541, 6.658, 12.414], [0.092, 2.734, 16.572], [5.607, 7.579, 17.676], [9.441, 2.523, 15.277], [7.946, 2.419, 16.041], [6.611, 0.956, 16.231], [0.498, 2.345, 19.374], [8.52, 6.741, 13.923], [0.648, 7.166, 15.361], [0.626, 3.717, 18.163], [4.342, 6.278, 15.587], [0.774, 4.616, 12.538], [3.247, 4.192, 14.578], [2.726, 7.519, 17.467], [1.639, 3.866, 14.763], [5.333, 0.615, 15.001], [5.838, 2.494, 17.528]]}, "structure_after_r2SCAN": {"cell_angstrom": [10.5, 10.5, 29.0], "elements": "O Si O Si O O Si Si O Si O Si O O O O Si O O O O Si Si O O O Si O O O O O Si O O O O Si O O O O Si O O Si Si Si O O O Si O O Si O O O O O O Si Si O O O O O Si Si Si Si O Hf O O Hf O O O Hf Hf O O O Hf O Hf O Hf O O Hf O O O O Hf O O O O O Hf Hf O O Hf Hf O O Hf Hf O Hf O O Hf O O O O O O O O Hf O Hf O Hf O O O O O O Hf O O O Hf Hf Hf Ti Be O Ti O O Be O Ti O O Be Ti O O Be O O O O", "tags": "00111000011111000101011110011001010101110110101111110011011000000000001111222222211212111121222212111111212122222222212111122221112212121111211111111111111111111111", "positions_angstrom": [[10.264, 2.8, 5.768], [2.263, 7.018, 7.312], [3.28, 4.263, 13.052], [9.811, 0.201, 12.839], [2.333, 5.832, 11.116], [3.798, 2.827, 8.557], [10.419, 5.594, 7.808], [8.931, 3.667, 6.276], [3.517, 6.931, 6.309], [3.133, 6.889, 15.579], [4.198, 1.128, 10.366], [3.764, 2.673, 10.142], [7.481, 3.464, 11.454], [4.202, 7.62, 10.938], [2.628, 7.058, 8.893], [5.298, 7.05, 8.133], [6.586, 6.3, 8.725], [9.304, 9.222, 13.296], [7.691, 7.498, 8.79], [9.232, 3.44, 14.164], [1.378, 5.684, 7.129], [0.211, 4.073, 13.919], [5.098, 8.505, 11.941], [9.321, 2.269, 10.196], [0.378, 0.08, 11.578], [4.754, 1.205, 6.616], [3.985, 2.627, 6.953], [6.872, 1.343, 10.229], [5.583, 9.876, 17.469], [5.816, 10.239, 8.586], [1.142, 0.468, 6.398], [3.915, 8.388, 15.669], [9.658, 3.0, 8.838], [5.695, 9.769, 11.186], [2.437, 2.69, 6.404], [4.111, 8.912, 13.146], [10.167, 6.987, 8.584], [6.179, 4.397, 11.267], [4.908, 3.607, 10.79], [6.494, 7.86, 12.465], [7.506, 3.908, 5.49], [1.617, 8.407, 10.872], [5.614, 0.376, 10.063], [3.308, 9.922, 7.708], [8.506, 1.067, 12.334], [5.055, 7.336, 6.546], [0.565, 9.527, 10.321], [9.067, 7.508, 9.655], [6.445, 5.645, 10.215], [10.331, 0.997, 14.19], [9.546, 8.973, 10.107], [2.206, 4.426, 11.877], [1.452, 8.335, 6.804], [1.031, 9.946, 8.804], [2.685, 7.25, 10.478], [2.388, 3.174, 10.814], [5.306, 8.948, 6.322], [1.934, 6.9, 14.566], [6.249, 5.2, 12.661], [5.923, 6.235, 5.68], [10.247, 4.506, 8.99], [1.723, 9.815, 7.383], [6.281, 4.722, 6.251], [6.855, 5.044, 7.741], [4.933, 3.802, 6.323], [8.547, 2.899, 7.659], [9.44, 5.187, 6.586], [0.447, 2.175, 8.253], [0.943, 2.064, 6.683], [4.836, 10.209, 7.28], [3.919, 9.641, 14.556], [8.037, 1.993, 11.111], [3.516, 2.739, 15.592], [8.564, 8.258, 14.832], [0.487, 5.41, 23.158], [0.482, 7.852, 23.22], [9.237, 1.464, 22.797], [2.233, 5.46, 21.2], [3.982, 5.409, 23.157], [2.234, 0.212, 21.216], [2.233, 6.706, 22.789], [3.915, 2.991, 17.643], [10.436, 5.268, 15.005], [9.233, 8.184, 21.407], [7.696, 9.821, 15.624], [5.736, 1.464, 22.798], [4.041, 9.607, 19.568], [5.859, 0.534, 19.084], [10.223, 7.702, 15.882], [2.273, 5.605, 19.032], [5.73, 5.464, 21.199], [0.553, 9.494, 19.581], [0.486, 4.047, 21.682], [2.234, 2.93, 21.4], [7.485, 7.852, 23.222], [0.484, 2.609, 23.216], [7.448, 9.718, 19.628], [9.234, 6.708, 22.79], [7.739, 1.564, 18.664], [0.345, 6.723, 18.749], [7.625, 6.657, 18.99], [5.618, 4.414, 17.466], [3.985, 1.598, 19.178], [9.167, 5.501, 19.147], [3.984, 9.299, 21.698], [6.746, 7.368, 15.175], [9.237, 5.46, 21.203], [1.67, 1.519, 15.47], [7.485, 9.3, 21.7], [5.736, 2.935, 21.403], [7.485, 0.167, 23.175], [2.235, 1.462, 22.798], [0.484, 9.299, 21.698], [9.238, 2.93, 21.398], [7.488, 4.046, 21.679], [0.488, 0.165, 23.174], [3.982, 7.85, 23.218], [9.166, 0.218, 19.107], [3.985, 0.164, 23.173], [2.523, -0.094, 14.71], [3.926, 4.311, 19.433], [9.326, 3.979, 17.784], [0.562, 4.303, 19.598], [5.735, 8.188, 21.41], [7.488, 2.609, 23.212], [5.735, 0.216, 21.216], [5.733, 6.706, 22.789], [8.848, 6.61, 10.98], [0.551, 8.426, 17.691], [2.295, 9.464, 17.656], [3.984, 4.046, 21.681], [2.233, 8.185, 21.407], [7.367, 4.208, 19.494], [9.235, 0.211, 21.217], [2.066, 4.159, 17.604], [7.482, 5.412, 23.153], [3.93, 6.888, 19.347], [2.247, 0.408, 19.115], [2.182, 1.651, 17.453], [7.581, 4.838, 15.886], [3.984, 2.607, 23.214], [7.381, 3.246, 17.356], [4.136, 8.382, 17.925], [5.798, 5.727, 19.097], [6.03, 5.995, 15.936], [8.744, 4.962, 14.81], [9.63, 9.728, 17.483], [7.576, 6.445, 12.307], [-0.081, 2.188, 16.378], [5.566, 6.984, 17.458], [9.28, 2.071, 15.114], [7.778, 1.945, 15.807], [6.458, 0.485, 16.017], [0.358, 1.586, 19.154], [8.583, 6.333, 13.808], [0.551, 6.647, 15.082], [0.506, 3.03, 17.984], [4.254, 5.758, 15.338], [0.639, 4.427, 12.411], [3.068, 3.637, 14.395], [2.572, 6.905, 17.162], [1.483, 3.218, 14.44], [5.149, 0.162, 14.816], [5.704, 1.894, 17.342]]}, "run_times": ["melt and quench of 2 cells with the learned potential PET-MAD, 64 runs (164 atoms): 2,217 to 6,527 s each on 4 vCPUs (AMD EPYC, Intel Xeon).", "r²SCAN relaxation, 128 runs (164 atoms): 104 to 839 s each on 16 vCPUs (AMD EPYC, Intel Xeon).", "HSE06 single point, 4 runs (164 atoms): 380 to 562 s each on 16 vCPUs (AMD EPYC)."]}